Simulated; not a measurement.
{"formula": "LiMoSb2O8", "space_group": "Cmmm", "property": "relaxed structure and formation energy", "method": {"name": "r²SCAN+U (U = 2.7 eV on Mo)", "program": "dft", "known_error": "On oxides and halides with a U in our tests, it missed measured formation enthalpies by 0.03 eV per atom and volumes by 1% on average. Its competing phases and elements may have used any of our builds. Put on one zero, their energies agreed within 0.13 meV per atom in nine of ten, but about one magnetic run in fifty ended in another state."}, "notes": ["A learned potential took the relaxation's first steps, and DFT finished it. No distortion of lower symmetry was looked for, except any that an order of spins or orbitals brings, so the crystal may be unstable against one.", "The values with spin–orbit coupling rest on a further run, with no atom moved and the spins started along c. All the others leave it out.", "The hull is built from a list of measured and predicted phases of these elements, in the same method. Most of those were relaxed by a learned potential and then loosely by DFT, which in a few left the potential's cell as it was.", "The energies of the metals with a U, and of O₂, F₂ and Cl₂, each have a shift that is fitted to measured formation enthalpies.", "A label such as O1 counts that element's sites, in the structure's order.", "The formation energy is relative to bcc Li, Mo's fitted energy, rhombohedral Sb and O₂'s fitted energy.", "Our list of phases has no other structure of this formula, so none was compared.", "Its gap is called direct or indirect in the zone of the magnetic cell, which is twice as large as the crystal's primitive cell and folds its bands.", "The gap in r²SCAN+U may be too narrow, but a U on Mo or W can also open a gap in a crystal that is really a metal.", "r²SCAN+U can choose the wrong magnetic order, or give one to a crystal that really has none.", "A U can give moments to a compound with one d electron that really has none, as it does the metal SrVO₃, and VO₂, whose ions really pair."], "caution": "Some of these results are doubtful; see the notes after them.", "structure": {"cell": {"a": 6.593, "b": 6.71, "c": 6.121}, "sites": [["Li", "2a", 0, 0, 0], ["Mo", "2d", 0, 0, 0.5], ["Sb", "4l", 0, 0.5, 0.2435], ["O", "4i", 0, 0.3077, 0], ["O", "4j", 0, 0.3054, 0.5], ["O", "8o", 0.2036, 0, 0.2745]], "relaxed_in": "r²SCAN+U (U = 2.7 eV on Mo)", "before_relaxation": {"source": "a calculated one from the Alexandria database", "space_group": "Cmmm", "cell": {"a": 6.589, "b": 6.788, "c": 6.277}, "sites": [["Li", "2a", 0, 0, 0], ["Mo", "2d", 0, 0, 0.5], ["Sb", "4l", 0, 0.5, 0.2409], ["O", "4i", 0, 0.3074, 0], ["O", "4j", 0, 0.3024, 0.5], ["O", "8o", 0.1994, 0, 0.2658]]}}, "values": {"formation_energy_eV_per_atom": -1.797, "energy_above_hull_meV_per_atom": 68, "band_gap_eV": 0.79, "gap_is_direct": false, "least_direct_gap_eV": 0.83, "density_g_per_cm3": 5.82, "volume_Å3_per_atom": 11.28, "magnetic_order": "antiferromagnetic", "kind_of_order_is_decided_in_this_method": true, "net_moment_μB_per_formula_unit": 0.0, "formation_energy_with_spin_orbit_eV_per_atom": -1.791, "band_gap_with_spin_orbit_eV": 0.79, "dimensions_of_bonding": 3, "is_polar": false, "nearest_neighbours_Å": {"Mo–O": 1.93, "Sb–O": 1.96, "Li–O": 2.06}, "neighbours": {"Li": "6 O (2 at 2.06 and 4 at 2.15 Å) [LiO₆ octahedron, angles 77 to 103°]", "Mo": "6 O (4 at 1.93 and 2 at 2.05 Å) [MoO₆ octahedron]", "Sb": "6 O (2 at 1.96, 2 at 1.97 and 2 at 2.04 Å) [SbO₆ octahedron, angles 79 to 99°]", "O1": "2 Sb at 1.97 Å and 1 Li at 2.06 Å", "O2": "2 Sb at 2.04 Å and 1 Mo at 2.05 Å", "O3": "1 Mo at 1.93 Å, 1 Sb at 1.96 Å and 1 Li at 2.15 Å"}, "shortest_distances_of_other_pairs_Å": {"Sb–Sb": 2.98, "Li–Mo": 3.06, "Li–Sb": 3.62, "Mo–Sb": 3.65}, "lowest_mixture_of_other_formulas": [{"formula": "LiSb3O8", "space_group": "P2_1/c", "share_of_atoms": 0.5, "formation_energy_eV_per_atom": -1.754, "structure_is_from": "the Materials Project"}, {"formula": "LiMoSbO6", "space_group": "Pbcn", "share_of_atoms": 0.375, "formation_energy_eV_per_atom": -1.952, "structure_is_by_analogy": true}, {"formula": "MoO2", "space_group": "P4_2/mnm", "share_of_atoms": 0.125, "formation_energy_eV_per_atom": -2.052, "structure_is_from": "the Materials Project"}], "energy_above_that_mixture_meV_per_atom": 68}, "notes_on_the_results": {"notes": ["Through its 6 O, Li shares edges with 2 Mo, and corners with 8 Sb. Through its 6 O, Mo shares edges with 2 Li, and corners with 8 Sb. Through its 6 O, Sb shares edges with 2 Sb, and corners with 4 Li and 4 Mo.", "Occupations of the d shells' natural orbitals, out of 1 for each spin, with U = 2.7 eV on Mo: Mo, majority 0.97, 0.40, 0.37, 0.33, 0.30 and minority 0.38, 0.34, 0.30, 0.27, 0.24.", "The electrons with a U may settle in several states, and this is the lowest that a search found in this cell."]}, "run_times": {"relaxation_and_ground_state": ["The learned potential PET-MAD, first guess at the structure, which DFT may not use (12 atoms): 15 s on 4 vCPUs (AMD EPYC).", "r²SCAN+U single point, 13 runs: from 12 s (12 atoms, 96 k-points, light settings) to 39 s (12 atoms, 288 k-points, spin-polarised) on 4 vCPUs (Intel Xeon), summing to 4.8 min.", "r²SCAN+U single point, 3 runs (24 atoms, spin-polarised): from 8 s (48 k-points, light settings) to 25 s (144 k-points) on 16 vCPUs (Intel Xeon), summing to 52 s.", "r²SCAN+U search for the lowest filling of the orbitals, 2 runs (spin-polarised, light settings): 29 s (24 atoms, 16 k-points) and 3.2 min (12 atoms, 3×3×3 k-mesh) on 4 vCPUs (Intel Xeon).", "r²SCAN+U relaxation (12 atoms, 144 k-points, spin-polarised, 7 steps): 18 s on 16 vCPUs (Intel Xeon).", "r²SCAN+U single point with band energies, 3 runs (24 atoms, spin-polarised): from 11 s (48 k-points, bands at 10 k-points) to 60 s (144 k-points, bands at 96 k-points) on 16 vCPUs (Intel Xeon), summing to 1.7 min.", "r²SCAN+U+SOC single point with band energies (24 atoms, 48 k-points, bands at 10 k-points): 33 s on 16 vCPUs (Intel Xeon).", "Together these used 89 vCPU-minutes."]}}